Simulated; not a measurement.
{"formula": "CsMnI3", "space_group": "P6_3/mmc", "property": "orbital make-up of the electronic states", "method": {"name": "r²SCAN+U+rVV10 (U = 1.7 eV on Mn), with Löwdin's projections of the states", "program": "our DFT code", "known_error": "In our tests on eleven compounds of Cr to Ni, VASP's U, which acts on other orbitals than our DFT code's, gave the d states 1 to 9 points more of the valence edge, in one made the lowest empty state another band's, and moved the d states' centre up by up to 0.4 eV and the anion's p down by up to 0.6 in the five where those were compared, while another choice of orbitals often changes a share by 10 to 60% of itself."}, "notes": ["Our DFT code projects the states on free atoms' orbitals, made orthogonal by Löwdin's method, and our own script averages over energy, so counts and shares are approximate.", "A shell's centre is the mean energy of the middle 80% of its filled states, over all its element's atoms, and its marks are the means around their 10% and 90% points. Its count includes its share of the bonds, so a formally empty shell has one too.", "Energies are from the valence-band top, and states are counted down to −12 eV, or −17 for Cs 5p and I 5p. A shell may have gaps between its marks, so its centre is a mean and needn't be a level. Weight in a distant band can pull a mark far out, and the centre too.", "The U lowers the filled states of the shell that it acts on and raises the empty ones, so these figures depend on its size.", "The shares of the highest filled and the lowest empty state are means over any states that are degenerate with them. Those within 0.3 eV can differ, since a flatter band nearby can outweigh that state.", "The rest of the states lies in shells that aren't named, such as most elements' outer s, or in no orbital, as between the atoms. At the lowest empty state it is so large that the named shells are a poor description. Most metals' empty p shells aren't projected on, so their neighbours' counts and shares take in part of that weight.", "The empty d shell of Cs isn't projected on, so the other atoms' shares take in part of that weight.", "These states are calculated without spin–orbit coupling, which would split Cs 5p and I 5p.", "The remaining notes are on the crystal's structure and ground state.", "In our tests on five chlorides and bromides, the gap in r²SCAN with a U was up to 1.5 eV too narrow.", "With spin–orbit coupling a gap in r²SCAN+U+rVV10 is usually too narrow, so it needn't be nearer the real one than the gap without.", "r²SCAN+U+rVV10 can choose the wrong magnetic order, or give one to a crystal that really has none."], "caution": "The crystal's structure or ground state is in some doubt; see the notes after the results.", "values": {"filled_shells": {"Cs 5p": {"electrons_per_atom": 6.0, "centre_eV": -7.7, "lower_mark_eV": -7.7, "upper_mark_eV": -7.6}, "Mn 3d": {"electrons_per_atom": 5.3, "centre_eV": -3.75, "lower_mark_eV": -4.2, "upper_mark_eV": -1.6}, "I 5p": {"electrons_per_atom": 5.6, "centre_eV": -1.59, "lower_mark_eV": -3.4, "upper_mark_eV": -0.4}}, "shares_within_0.3_eV_of_the_valence_band_top_percent": {"I 5p": 88, "Mn 3d": 11, "the rest": 1}, "shares_within_0.3_eV_of_the_conduction_band_bottom_percent": {"Mn 3d": 70, "I 5p": 8, "the rest": 22}, "shares_of_the_highest_filled_state_percent": {"I 5p": 88, "Mn 3d": 12, "the rest": 1}, "shares_of_the_lowest_empty_state_percent": {"Mn 3d": 46, "I 5p": 14, "the rest": 40}}, "structure": {"cell": {"a": 8.157, "c": 6.883}, "sites": [["Cs", "2c", "1/3", "2/3", 0.25], ["Mn", "2a", 0, 0, 0], ["I", "6h", 0.8341, 0.6682, 0.25]], "relaxed_in": "r²SCAN+U+rVV10 (U = 1.7 eV on Mn)", "starting_structure": "a measured one from the Crystallography Open Database"}, "ground_state": {"method": "r²SCAN+U+rVV10", "program": "our DFT code", "energy_above_hull_meV_per_atom": 0, "magnetic_order": "antiferromagnetic"}, "notes_on_the_results": {"notes": ["The highest energy at which Cs 5p holds most of the states is −7.62 eV, and the next band begins 3.15 eV above that.", "The remaining notes are on the crystal's structure and ground state.", "The ground state's band edges weren't searched for again with spin–orbit coupling, so its gap with that may be too wide."]}, "run_times": {"this_property": ["Our DFT code, r²SCAN+U+rVV10 single point with density of states (20 atoms, 36 k-points, 224-point k-mesh for the density of states, spin-polarised): 2.1 min on 16 vCPUs (AMD EPYC)."]}}